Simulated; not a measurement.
{"formula": "Ca2Mn(BO3)2", "space_group": "P-1", "property": "refractive index and optical absorption", "method": {"name": "r²SCAN+U by independent particles, moved to HSE06's gap, without excitons, local fields, phonons or spin–orbit coupling", "program": "dft", "known_error": "We have no test on magnets, and in our tests on 54 other crystals with direct gaps over 1.2 eV, it missed the refractive index measured below the gap by 3% on average."}, "notes": ["In a magnet one shift for all transitions is crude, and those within an ion's own shell, which colour many such crystals, are missing.", "The onsets share the error of HSE06's gap. We have no test on such salts of divalent manganese, and in our tests on ten ionic halides without moments, to which it gave 4 to 6 eV, HSE06 was 1.1 to 2.6 eV narrower than the measured band gap.", "The remaining notes are on the crystal's structure and ground state.", "In our tests on oxides of divalent Mn or Ni, the gap in r²SCAN with a U was mostly too narrow, by up to 1.8 eV.", "r²SCAN+U can choose the wrong magnetic order, or give one to a crystal that really has none."], "structure": {"cell": {"a": 5.049, "b": 5.107, "c": 6.015, "alpha": 113.35, "beta": 91.77, "gamma": 119.53}, "sites": [["Ca", "2i", 0.2751, 0.4695, 0.6821], ["Mn", "1a", 0, 0, 0], ["B", "2i", 0.3394, 0.7912, 0.2468], ["O", "2i", 0.1923, 0.5134, 0.2931], ["O", "2i", 0.2209, 0.9966, 0.3086], ["O", "2i", 0.4241, 0.1557, 0.8671]], "relaxed_in": "r²SCAN+U (U = 1.7 eV on Mn)", "starting_structure": "a calculated one from the Alexandria database"}, "values": {"refractive_index_at_long_wavelengths": 1.77, "electronic_permittivity": 3.12, "refractive_index_at_589_nm": 1.79, "refractive_index_at_589_nm_by_polarisation": {"at 45° from c": 1.75, "at 15° from b": 1.8, "at 22° from a": 1.81}, "birefringence_at_long_wavelengths": 0.06, "birefringence_at_589_nm": 0.062, "abbe_number": 53, "onset_of_direct_absorption_at_1_per_μm_eV": 5.47, "onset_above_band_gap_eV": 0.82, "onset_of_direct_absorption_at_10_per_μm_eV": 6.62, "direct_absorption_at_589_nm_per_μm": 0, "efficiency_of_an_ideal_solar_cell_0.5_μm_thick_by_direct_absorption_percent": 0.0}, "ground_state": {"method": "r²SCAN+U", "program": "dft", "energy_above_hull_meV_per_atom": 24, "magnetic_order": "antiferromagnetic"}, "notes_on_the_results": {"notes": ["Every transition is moved up by 0.99 eV, which makes the least direct gap 4.73 eV, as in HSE06. The band gap in HSE06 is 4.65 eV, and without phonons nothing is absorbed between the two.", "The transition across r²SCAN+U's least direct gap is forbidden or nearly so: its Kane energy 2|p|²/m is under 0.01 eV. No transition at that point up to 3.0 eV higher has a mean Kane energy of 1 eV.", "Direct absorption that is under 1 per μm, but can still matter in a thick piece, begins at the least direct gap of 4.73 eV.", "Some polarisation reaches 1 per μm at 5.45 eV, and at 5.62 eV all of them do, a spread of 0.17 eV. The first polarisation lies at 18° from b and the last at 38° from c, 84° apart.", "Up to 12 eV, the mean ε₂, smoothed by 0.1 eV, has a peak of 4.2 at 9.7 eV."]}, "run_times": {"this_property": ["HSE06 single point with band energies (22 atoms, 24 k-points, bands at 4 k-points, spin-polarised): 30 s on 16 vCPUs (AMD EPYC).", "r²SCAN+U single point with independent-particle optics (22 atoms, 168 k-points, 84-point k-mesh for the optics, 164 bands, k·p interpolation between the k-points, spin-polarised): 84 s on 16 vCPUs (AMD EPYC).", "r²SCAN+U single point with independent-particle optics (22 atoms, 168 k-points, 1 k-point for the optics, 65 empty bands, spin-polarised): 46 s on 16 vCPUs (AMD EPYC).", "Together these used 43 vCPU-minutes."]}}